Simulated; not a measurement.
{"formula": "SnO2", "space_group": "Pbcn", "property": "point defect", "of": {"defect": "C on O's site"}, "method": {"name": "DD-RSH-CAM supercell at one k-point, with the atoms held where r²SCAN left them after a search in PBEsol, and corrected for its size", "program": "VASP 6.6.1, with our DFT code for the band gap and the permittivities, and pydefect 0.10.1 for the correction", "known_error": "Four deep acceptors' levels were 0.4 to 1.2 eV deeper than measured."}, "notes": ["Charges from +4 to −2 were calculated, in a supercell of 96 atoms whose images lie 11.1 Å apart. There, at one mean-value k-point, away from Γ, VASP relaxed 22 defect structures with PBEsol, and then, with r²SCAN, the best at each charge that the defect held. A relaxation stops, often at its first step in the second functional, once it is predicted to gain under 4 meV more in the first or 8 meV in the second, and that gain is counted. One that runs out of steps may have up to 50 meV left. The size correction (after Kumagai and Oba) uses a static permittivity of 11.4 to 12.0 by axis.", "The remaining notes are on the crystal's structure and ground state.", "The gap of an oxide of Zn, Cd, In or tetravalent Sn in r²SCAN is often half the real one."], "caution": "Some of these results are doubtful; see the notes after them.", "structure": {"cell": {"a": 4.731, "b": 5.745, "c": 5.239}, "sites": [["Sn", "4c", 0, 0.1651, 0.25], ["O", "8d", 0.2298, 0.1077, 0.5789]], "relaxed_in": "r²SCAN", "starting_structure": "a calculated one from the Open Quantum Materials Database"}, "values": {"host_band_gap_eV": 4.32, "stable_charges": [4, 2, 1, 0, -1], "further_charges_may_be_stable": true, "transition_levels": [{"charges": "+4/+2", "above_valence_band_eV": 3.05, "below_conduction_band_eV": 1.27}, {"charges": "+2/+1", "above_valence_band_eV": 3.18, "below_conduction_band_eV": 1.14}, {"charges": "+1/0", "above_valence_band_eV": 3.72, "below_conduction_band_eV": 0.59}, {"charges": "0/-1", "above_valence_band_eV": 3.8, "below_conduction_band_eV": 0.52}]}, "ground_state": {"method": "r²SCAN", "program": "our DFT code", "energy_above_hull_meV_per_atom": 17, "magnetic_order": "none"}, "notes_on_the_results": {"notes": ["VASP then ran DD-RSH-CAM on six of the defect's structures and on the perfect cell, with the atoms held. Those are the states that were stable in r²SCAN or might become so, and the hybrid hasn't tested any other charge. The valence-band top is the perfect cell's highest level, moved by r²SCAN's step from its k-point to the true top, and the gap of 4.3 eV is DD-RSH-CAM's by our DFT code. These values leave out spin–orbit coupling, which hardly changes the ground state's gap. DD-RSH-CAM's share of exact exchange falls from 100% at short range to 24% at long range, which is the inverse of the crystal's electronic permittivity, and is half way between at 0.3 Å.", "As the Fermi level rises through the gap, the defect's charge goes from +4 to +2, then +1, then 0, then −1. (+4/+2) lies 3.05 eV above the valence-band top and 1.27 eV below the conduction-band bottom. It takes more than one electron at once (negative U), and there the charge +3 lies 0.53 eV higher. (+2/+1) lies 3.18 eV above the valence-band top and 1.14 eV below the conduction-band bottom. (+1/0) lies 3.72 eV above the valence-band top and 0.59 eV below the conduction-band bottom. (0/−1) lies 3.80 eV above the valence-band top and 0.52 eV below the conduction-band bottom.", "Counting from the valence-band top, the study from r²SCAN's energies, in HSE06's gap of 3.1 eV, has (+4/+2) at 1.99 eV; (+2/+1) at 2.16 eV; (+1/0) at 2.77 eV; (0/−1) at 2.98 eV. That puts (+4/+2) 1.14 eV, (+2/+1) 0.97 eV, (+1/0) 0.36 eV and (0/−1) 0.15 eV below HSE06's conduction-band bottom.", "At a charge of −1, with one unpaired electron and 75% of the atoms' spin on one C, it has 3 Sn at 2.06 to 2.10 Å, where O had 3 Sn at 2.04 to 2.11 Å. At a charge of 0, it has 1 O at 1.54 Å and 3 Sn at 2.10 to 2.23 Å, where O had 3 Sn at 2.04 to 2.11 Å, and lies 0.6 Å off the site, and one O atom has moved 0.8 Å towards the defect's site. At a charge of +1, with one unpaired electron and 44% of the atoms' spin on one C, it has 1 O at 1.41 Å and 1 Sn at 2.13 Å, where O had 3 Sn at 2.04 to 2.11 Å (of which 2 Sn are now 2.35 to 2.41 Å away), and lies 0.7 Å off the site, and one O atom has moved 0.9 Å towards the defect's site. At a charge of +2, it has 1 O at 1.30 Å and 1 Sn at 2.14 Å, where O had 3 Sn at 2.04 to 2.11 Å (of which 2 Sn are now 2.36 to 2.86 Å away), and lies 0.8 Å off the site, and one O atom has moved 0.9 Å towards the defect's site. At a charge of +4, it has 2 O at 1.28 to 1.32 Å and 1 Sn at 2.18 Å, where O had 3 Sn at 2.04 to 2.11 Å (of which 2 Sn are now 3.18 to 3.78 Å away), and lies 1.8 Å off the site.", "At a charge of +2, DD-RSH-CAM leaves a force of 2.0 eV/Å, net of any in the perfect cell, on an atom, so that state might gain up to some tenths of an eV by relaxing.", "No charge more positive than +4 was calculated, though it may reach one, so a level may be missing. Only the nearest neighbours are listed, so longer bonds may be left out.", "The charge 0 is stable by only 0.04 eV, which is within this method's error, so it may not be stable at all. In our tests on nine oxides of Zn, Cd or main-group metals, DD-RSH-CAM's gap was always wider than the measured one, by 0.7 eV on average. So this gap may be too wide, and levels may lie nearer one edge or both than is given.", "The remaining notes are on the crystal's structure and ground state.", "The crystal lies 17 meV per atom above another structure of this formula, one from the Materials Project in space group P4_2/mnm."]}, "run_times": {"this_property": ["Our DFT code, r²SCAN DFPT permittivity and Born charges with their ground state (12 atoms, 120 k-points, further k-points of its own for the field's response): 25 s on 16 vCPUs (AMD EPYC).", "Our DFT code, RPA@r²SCAN dielectric matrix at one q-point with its ground state (12 atoms, 4 k-points, 1,278 empty bands, 150 eV screening cutoff): 41 s on 16 vCPUs (Intel Xeon).", "Our DFT code, DD-RSH-CAM single point (12 atoms, 64 k-points): 17 s on 16 vCPUs (AMD EPYC 9R45).", "Our DFT code, DD-RSH-CAM's screened stand-in single point with band energies (12 atoms, 64 k-points, bands at 2 k-points): 84 s on 16 vCPUs (Intel Xeon).", "Our DFT code, r²SCAN single point (12 atoms, 72 k-points): 7 s on 4 vCPUs (Intel Xeon Platinum 8488C).", "Our DFT code, HSE06 single point with band energies (12 atoms, 64 k-points, bands at 2 k-points): 21 s on 16 vCPUs (Intel Xeon 6975P-C).", "Our DFT code, r²SCAN single point with band energies (12 atoms, 128 k-points, bands at 4 k-points): 5 s on 4 vCPUs (AMD EPYC).", "Our DFT code, r²SCAN DFPT Γ-point phonons, permittivity and Born charges with their ground state (12 atoms, 120 k-points, further k-points of its own for the field's response): 2.6 min on 4 vCPUs (Intel Xeon 6975P-C).", "pydefect, finite-size charge corrections, 30 runs: 2 to 4 s each on 4 vCPUs, summing to 68 s.", "Its runs, timed or not, include those on the perfect crystal, and the semilocal search for the defect's structures."]}}